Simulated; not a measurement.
{"formula": "Co3Ir", "space_group": "Cmmm", "property": "electric field gradients and quadrupole couplings", "method": {"name": "r²SCAN", "program": "dft", "known_error": "These runs use the DFT code's usual PAW data, as the ground state did."}, "notes": ["The gradients are for atoms at rest. Vzz is the tensor's principal value of largest size. A coupling is the size of eQVzz/h, for the isotope's tabulated quadrupole moment Q (Stone, IAEA, INDC(NDS)-0833, 2021). A site's number counts its element's sites in the structure's order.", "Spin–orbit coupling is left out, which can move the gradients at and beside Ir. In our tests it moved some heavy elements' by next to nothing, and Bi's in Bi₂Se₃ by over half.", "The gradients are those of the magnetic state, whose order, uneven filling of the orbitals or slight distortion can give a site a gradient or an asymmetry that the structure's symmetry forbids. Where it makes a site's atoms differ, the largest is given. An NQR line leaves out the hyperfine field of that order, which would split it.", "The remaining notes are on the crystal's structure and ground state.", "r²SCAN puts the magnetic metals Cr, Fe and Co too low in energy beside many of their compounds, so one that has been made can seem unstable, most of all where that element is among its competing phases.", "The magnetic orders were compared without spin–orbit coupling, which is strong on Ir, and can change which is lowest.", "r²SCAN can give a metal moments that are too large, or that the real one lacks, and can choose the wrong order."], "caution": "Some of these results are doubtful; see the notes after them.", "values": {"sites": {"Co1": {"Vzz_1e21_V_per_m2": -2.55, "asymmetry": 0.64, "isotope": "59Co", "quadrupole_coupling_size_MHz": 25.9, "highest_NQR_line_MHz": 5.31}, "Co2": {"Vzz_1e21_V_per_m2": -2.31, "asymmetry": 0.84, "isotope": "59Co", "quadrupole_coupling_size_MHz": 23.5, "highest_NQR_line_MHz": 4.65}, "Ir": {"Vzz_1e21_V_per_m2": -9.9, "asymmetry": 0.39, "Vzz_axis": "along c (towards a neighbouring Ir)", "isotope": "191Ir", "quadrupole_coupling_size_MHz": 195, "highest_NQR_line_MHz": 100}}}, "structure": {"cell": {"a": 5.147, "b": 7.13, "c": 2.63}, "sites": [["Co", "2a", 0, 0, 0], ["Co", "4f", 0.25, 0.25, 0.5], ["Ir", "2b", 0.5, 0, 0]], "relaxed_in": "r²SCAN", "starting_structure": "a calculated one from the Alexandria database"}, "ground_state": {"method": "r²SCAN", "program": "dft", "energy_above_hull_meV_per_atom": 39, "magnetic_order": "ferromagnetic"}, "notes_on_the_results": {"notes": ["By Löwdin's projections in the DFT code, Ir's d orbitals hold 8.09 electrons, and dxy + dx²−y² − (dxz + dyz)/2 − dz² is +0.09, with z along the axis of Vzz. These counts move charge from anions to cations, so they compare only between sites with like neighbours, and to about 0.03 electron. A positive imbalance makes Vzz more positive, but uneven p orbitals, which aren't counted, often outweigh it.", "The gradient at Ir is less sure than the known error says.", "At Co1 and Co2, a coarser mesh of k-points may change the gradient by up to a quarter, or by 0.04 × 10²¹ V/m² where it is small.", "Where the asymmetry is near 1, Vzz's sign and axis say little.", "The remaining notes are on the crystal's structure and ground state.", "Another structure of this formula, one built by analogy with a form of Mn₃Ir, in space group P6_3/mmc, lies 23 meV per atom below the crystal."]}, "run_times": {"this_property": ["r²SCAN single point with electric field gradients (4 atoms, 20,328 k-points, spin-polarised): 91 s on 16 vCPUs (Intel Xeon).", "r²SCAN single point with electric field gradients on a coarser k-mesh as a check (4 atoms, 8,192 k-points, spin-polarised): 91 s on 16 vCPUs (Intel Xeon).", "r²SCAN single point (4 atoms, 4,394 k-points, spin-polarised): 58 s on 16 vCPUs (AMD EPYC).", "Together these used 64 vCPU-minutes."]}}